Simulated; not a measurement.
{"formula": "(NH4)2S2O5", "space_group": "Pnma", "property": "electric field gradients and quadrupole couplings", "method": {"name": "r²SCAN+rVV10", "program": "dft", "known_error": "In our tests on 74 crystals, 83 quadrupole couplings of various elements lay typically 10% from the measured ones, and within 25% four times in five, though small ones can be far off."}, "notes": ["The gradients are for atoms at rest. Vzz is the tensor's principal value of largest size. A coupling is the size of eQVzz/h, for the isotope's tabulated quadrupole moment Q (Stone, IAEA, INDC(NDS)-0833, 2021). A site's number counts its element's sites in the structure's order.", "Our tests had no ²H, and no ¹⁴N in a molecule. Where water or a CH₃, NH₃ or NH₄ group turns, a measured coupling is an average, and can be far smaller.", "The remaining notes are on the crystal's structure and ground state.", "In a crystal of molecules, the gap in r²SCAN+rVV10 was typically 35 to 45% narrower than by G₀W₀ in our tests."], "caution": "Some of these results are doubtful; see the notes after them.", "values": {"sites": {"N1": {"Vzz_1e21_V_per_m2": 0.3, "asymmetry": 0.3, "Vzz_axis": "towards a neighbouring H", "isotope": "14N", "quadrupole_coupling_size_MHz": 0.148, "highest_NQR_line_MHz": 0.122}, "N2": {"Vzz_1e21_V_per_m2": -0.91, "asymmetry": 0.83, "Vzz_axis": "towards a neighbouring H", "isotope": "14N", "quadrupole_coupling_size_MHz": 0.449, "highest_NQR_line_MHz": 0.43}, "H1": {"Vzz_1e21_V_per_m2": 3.19, "asymmetry": 0.01, "isotope": "2H", "quadrupole_coupling_size_MHz": 0.22, "highest_NQR_line_MHz": 0.166}, "H2": {"Vzz_1e21_V_per_m2": 2.63, "asymmetry": 0.0, "isotope": "2H", "quadrupole_coupling_size_MHz": 0.182, "highest_NQR_line_MHz": 0.136}, "H3": {"Vzz_1e21_V_per_m2": 3.47, "asymmetry": 0.0, "isotope": "2H", "quadrupole_coupling_size_MHz": 0.239, "highest_NQR_line_MHz": 0.18}, "H4": {"Vzz_1e21_V_per_m2": 3.2, "asymmetry": 0.03, "isotope": "2H", "quadrupole_coupling_size_MHz": 0.221, "highest_NQR_line_MHz": 0.167}, "H5": {"Vzz_1e21_V_per_m2": 3.08, "asymmetry": 0.04, "isotope": "2H", "quadrupole_coupling_size_MHz": 0.213, "highest_NQR_line_MHz": 0.162}, "H6": {"Vzz_1e21_V_per_m2": 3.18, "asymmetry": 0.05, "isotope": "2H", "quadrupole_coupling_size_MHz": 0.22, "highest_NQR_line_MHz": 0.167}, "S1": {"Vzz_1e21_V_per_m2": -5.24, "asymmetry": 0.3, "isotope": "33S", "quadrupole_coupling_size_MHz": 8.8, "highest_NQR_line_MHz": 4.46}, "S2": {"Vzz_1e21_V_per_m2": -17.1, "asymmetry": 0.07, "isotope": "33S", "quadrupole_coupling_size_MHz": 28.7, "highest_NQR_line_MHz": 14.3}, "O1": {"Vzz_1e21_V_per_m2": 12.4, "asymmetry": 0.28, "isotope": "17O", "quadrupole_coupling_size_MHz": 7.69, "highest_NQR_line_MHz": 2.27}, "O2": {"Vzz_1e21_V_per_m2": 12.1, "asymmetry": 0.28, "isotope": "17O", "quadrupole_coupling_size_MHz": 7.51, "highest_NQR_line_MHz": 2.22}, "O3": {"Vzz_1e21_V_per_m2": 12.0, "asymmetry": 0.22, "isotope": "17O", "quadrupole_coupling_size_MHz": 7.46, "highest_NQR_line_MHz": 2.22}}}, "structure": {"cell": {"a": 7.318, "b": 5.9, "c": 14.353}, "sites": [["N", "4c", 0.1794, 0.25, 0.0044], ["N", "4c", 0.1796, 0.25, 0.3125], ["H", "4c", 0.0927, 0.25, 0.0603], ["H", "4c", 0.2094, 0.25, 0.3829], ["H", "4c", 0.2985, 0.25, 0.2759], ["H", "4c", 0.3103, 0.25, 0.029], ["H", "8d", 0.1549, 0.1091, 0.9647], ["H", "8d", 0.1039, 0.1089, 0.2979], ["S", "4c", 0.1803, 0.25, 0.5915], ["S", "4c", 0.4126, 0.25, 0.6923], ["O", "4c", 0.2746, 0.25, 0.4999], ["O", "8d", -0.009, 0.5389, 0.1601], ["O", "8d", 0.0756, 0.0417, 0.6077]], "relaxed_in": "r²SCAN+rVV10", "starting_structure": "a measured one from the Crystallography Open Database"}, "ground_state": {"method": "r²SCAN+rVV10", "program": "dft", "energy_above_hull_meV_per_atom": 77, "magnetic_order": "none"}, "notes_on_the_results": {"notes": ["By Löwdin's projections, N1's p orbital along the axis of Vzz holds 1.40 electrons, and the two across it 1.40 each on average; N2's p orbital along the axis of Vzz holds 1.42 electrons, and the two across it 1.39 each on average. These counts move charge from anions to cations, so they compare only between sites with like neighbours, and to about 0.03 electron. In our tests an imbalance of under 0.2 electron followed the gradient poorly.", "Where the asymmetry is near 1, Vzz's sign and axis say little.", "The remaining notes are on the crystal's structure and ground state.", "Its volume ends 5% smaller than in the measured structure from which it began. The calculation leaves out thermal and zero-point expansion."]}, "run_times": {"this_property": ["r²SCAN+rVV10 single point with electric field gradients (68 atoms, 60 k-points): 14 s on 16 vCPUs (Intel Xeon).", "r²SCAN+rVV10 single point (68 atoms, 60 k-points): 38 s on 16 vCPUs (Intel Xeon).", "Together these used 14 vCPU-minutes."]}}